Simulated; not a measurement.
{"formula": "W2RhIr", "space_group": "Pmmm", "property": "Mössbauer parameters", "of": {"nucleus": "193Ir"}, "method": {"name": "r²SCAN", "program": "dft", "known_error": "These runs use's own PAW data, which differ from the ground state's."}, "notes": ["Spin–orbit coupling is left out, which can move the gradients at and beside W and Ir. In our tests it moved some heavy elements' by next to nothing, and Bi's in Bi₂Se₃ by over half."], "values": {"sites": {"Ir": {"isomer_shift_mm_per_s": 0.91, "quadrupole_splitting_mm_per_s": -1.05, "Vzz_1e21_V_per_m2": -6.65, "asymmetry": 0.39, "Vzz_axis": "along b"}}}, "structure": {"cell": {"a": 2.749, "b": 3.907, "c": 5.497}, "sites": [["W", "2q", 0, 0, 0.2506], ["Rh", "1f", 0.5, 0.5, 0], ["Ir", "1h", 0.5, 0.5, 0.5]], "relaxed_in": "r²SCAN", "starting_structure": "a calculated one from the Alexandria database"}, "ground_state": {"method": "r²SCAN", "program": "dft", "energy_above_hull_meV_per_atom": 19, "magnetic_order": "none"}, "notes_on_the_results": {"notes": ["The parameters are for atoms at rest. Velocities are for the γ ray of 73 keV. The splitting has the sign of eQVzz, for the ground level's tabulated quadrupole moment Q of +751 mb (Stone, IAEA, INDC(NDS)-0833, 2021).", "By Löwdin's projections in the DFT code, Ir's d orbitals hold 7.86 electrons, and dxy + dx²−y² − (dxz + dyz)/2 − dz² is +0.04, with z along the axis of Vzz. These counts move charge from anions to cations, so they compare only between sites with like neighbours, and to about 0.03 electron. A positive imbalance makes Vzz more positive, but uneven p orbitals, which aren't counted, often outweigh it.", "The isomer shift is against Ir metal, from the density at the nucleus by a straight line that is fitted to the measured shifts of 7 sites. So few sites make the known error itself unsure, and five of them are complex ions, which we calculated in salts of our own choice."]}, "run_times": {"this_property": ["r²SCAN single point with electric field gradients (4 atoms, 17,010 k-points): 2.1 min on 4 vCPUs (Intel Xeon).", "r²SCAN single point with electric field gradients on a coarser k-mesh as a check (4 atoms, 6,600 k-points): 33 s on 4 vCPUs (Intel Xeon).", "r²SCAN single point (4 atoms, 3,564 k-points): 74 s on 4 vCPUs (Intel Xeon).", "Together these used 16 vCPU-minutes."]}}